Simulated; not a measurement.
{"formula": "Ti5Co4Au", "space_group": "P4/mmm", "property": "orbital make-up of the electronic states", "method": {"name": "r²SCAN, with Löwdin's projections of the states", "program": "our DFT code", "known_error": "In our tests on 61 crystals, our DFT code and VASP agreed within 0.05 eV on a centre and 1 point on a share nine times in ten, but another choice of orbitals often changes a share by 10 to 60% of itself, and typically moves a centre by 0.1 eV, or by 0.3 for an early metal's d and 0.7 for a metal's p."}, "notes": ["Our DFT code projects the states on free atoms' orbitals, made orthogonal by Löwdin's method, and our own script averages over energy, so counts and shares are approximate.", "A shell's centre is the mean energy of the middle 80% of its filled states, over all its element's atoms, and its marks are the means around their 10% and 90% points. Its count includes its share of the bonds, so a formally empty shell has one too.", "Energies are from the Fermi level, and states are counted down to −12 eV, or −17 for Ti 3d. A shell may have gaps between its marks, so its centre is a mean and needn't be a level. Weight in a distant band can pull a mark far out, and the centre too.", "Densities of states are of both spins, and are converged to about 5%, except beside narrow peaks and in dips. Those at the Fermi level are averaged over about 0.1 eV, so beside a steep edge they take in its tail.", "The rest of the states lies in shells that aren't named, such as most elements' outer s, or in no orbital, as between the atoms. Most metals' empty p shells aren't projected on, so their neighbours' counts and shares take in part of that weight.", "These states are calculated without spin–orbit coupling, which would split Au 5d.", "The remaining notes are on the crystal's structure and ground state.", "r²SCAN puts the magnetic metals Cr, Fe and Co too low in energy beside many of their compounds, so one that has been made can seem unstable, most of all where that element is among its competing phases.", "r²SCAN can give a metal moments that are too large, or that the real one lacks, and can choose the wrong order."], "caution": "The crystal's structure or ground state is in some doubt; see the notes after the results.", "values": {"filled_shells": {"Ti 3d": {"electrons_per_atom": 2.9, "centre_eV": -2.16, "lower_mark_eV": -4.4, "upper_mark_eV": -0.3}, "Co 3d": {"electrons_per_atom": 7.8, "centre_eV": -2.61, "lower_mark_eV": -4.0, "upper_mark_eV": -1.4}, "Au 5d": {"electrons_per_atom": 9.6, "centre_eV": -5.3, "lower_mark_eV": -6.4, "upper_mark_eV": -3.6}}, "states_at_the_fermi_level_per_eV_per_atom": 0.64, "mean_states_per_eV_per_atom_in_ranges_from_the_fermi_level": {"−1.5 to 0 eV": 0.71, "−0.3 to 0 eV": 0.63, "0 to 0.3 eV": 0.71, "0 to 1.5 eV": 1.28}, "shares_at_the_fermi_level_percent": {"Ti 3d": 70, "Co 3d": 14, "Au 5d": 2, "the rest": 15}, "states_at_the_fermi_level_per_eV_per_atom_of_its_element": {"Ti 3d": 0.89, "Co 3d": 0.22, "Au 5d": 0.12}}, "structure": {"cell": {"a": 2.972, "c": 15.915}, "sites": [["Ti", "1a", 0, 0, 0], ["Ti", "2g", 0, 0, 0.1887], ["Ti", "2g", 0, 0, 0.3782], ["Co", "2h", 0.5, 0.5, 0.0938], ["Co", "2h", 0.5, 0.5, 0.2804], ["Au", "1d", 0.5, 0.5, 0.5]], "relaxed_in": "r²SCAN", "starting_structure": "a guess, made by putting other elements into a known structure and scaling its cell"}, "ground_state": {"method": "r²SCAN", "program": "our DFT code", "energy_above_hull_meV_per_atom": 34, "magnetic_order": "ferromagnetic", "kind_of_order_is_decided_in_this_method": false}, "notes_on_the_results": {"notes": ["Within 1.5 eV of the Fermi level the density of states, per eV and atom and averaged over about 0.1 eV, is highest (2.30) at +1.25 eV. Within 1.5 eV of the Fermi level it is lowest (0.49) at −0.85 eV.", "The remaining notes are on the crystal's structure and ground state.", "The magnetic order is undecided, since the lowest states are too close to rank with confidence."]}, "run_times": {"this_property": ["Our DFT code, r²SCAN single point with density of states (10 atoms, 432 k-points, 2,420-point k-mesh for the density of states, spin-polarised): 56 s on 16 vCPUs (AMD EPYC)."]}}